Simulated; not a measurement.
{"formula": "YAlO3", "space_group": "Pnma", "property": "Raman spectrum", "method": {"name": "harmonic modes at Γ, from force constants, Born charges and Raman tensors by perturbation theory in r²SCAN, with Placzek's formula for a powder's areas at 532 nm and 300 K, off resonance", "program": "The DFT code, with our own scripts for the modes, their symmetries and their areas", "known_error": "In our tests on 40 insulators, half of 110 measured Raman lines were met within 1.4%, and nine in ten within 7%; the line of largest area was the one that is measured strongest in 8 of 10 crystals (whose spectra we took from memory), and no efficiency was set against a measured one."}, "notes": ["Strongest means of largest area. Widths aren't calculated, and a narrow line may stand taller.", "The remaining notes are on the crystal's structure and ground state.", "The gap in r²SCAN is typically 20 to 30% too narrow, by our tests."], "structure": {"cell": {"a": 5.326, "b": 7.378, "c": 5.18}, "sites": [["Y", "4c", 0.0528, 0.25, 0.4879], ["Al", "4a", 0, 0, 0], ["O", "4c", 0.4783, 0.25, 0.584], ["O", "8d", 0.2066, 0.5443, 0.7063]], "relaxed_in": "r²SCAN", "starting_structure": "a calculated one from the Materials Project"}, "values": {"lines_allowed_by_symmetry": 24, "strongest_line_cm-1": 343, "strongest_line_percent_of_area": 24, "strongest_line_efficiency_1e-9_per_cm_per_sr": 34, "total_efficiency_1e-9_per_cm_per_sr": 140, "lines": [{"frequency_cm-1": 147, "symmetry": "Ag", "area_percent_of_strongest": 41, "kinetic_energy_and_motion": "Y 93%"}, {"frequency_cm-1": 192, "symmetry": "Ag", "area_percent_of_strongest": 23, "kinetic_energy_and_motion": "Y 80%, O 20%"}, {"frequency_cm-1": 257, "symmetry": "B1g", "area_percent_of_strongest": 48, "kinetic_energy_and_motion": "O 100%"}, {"frequency_cm-1": 273, "symmetry": "Ag", "area_percent_of_strongest": 41, "kinetic_energy_and_motion": "O 77%, Y 23%"}, {"frequency_cm-1": 283, "symmetry": "B2g", "area_percent_of_strongest": 60, "kinetic_energy_and_motion": "O 98%"}, {"frequency_cm-1": 343, "symmetry": "Ag", "area_percent_of_strongest": 100, "kinetic_energy_and_motion": "O 99%"}, {"frequency_cm-1": 407, "symmetry": "Ag", "area_percent_of_strongest": 18, "kinetic_energy_and_motion": "O 97%"}, {"frequency_cm-1": 548, "symmetry": "Ag", "area_percent_of_strongest": 25, "kinetic_energy_and_motion": "O 100%"}, {"frequency_cm-1": 737, "symmetry": "B3g", "area_percent_of_strongest": "<1", "kinetic_energy_and_motion": "O 100%; stretches Al–O"}], "other_lines_cm-1": [155, 191, 212, 233, 393, 401, 416], "optical_modes_by_where_symmetry_allows_them": {"Raman": "7Ag + 5B1g + 7B2g + 5B3g", "infrared": "9B1u + 7B2u + 9B3u", "neither Raman nor infrared": "8Au"}, "mean_electronic_permittivity": 3.84}, "measured": ["Measured: electronic permittivity 3.625 (orthorhombic distorted perovskite (Pbnm), single crystal, along b, 300 K, spectroscopic ellipsometry).", "Measured: electronic permittivity 3.7 (orthorhombic distorted perovskite (Pbnm), single crystal, along c, 300 K, spectroscopic ellipsometry)."], "ground_state": {"method": "r²SCAN", "program": "dft", "energy_above_hull_meV_per_atom": 0, "magnetic_order": "none"}, "notes_on_the_results": {"notes": ["Of the 24 lines, 9 are described in full, and 8 of the highest aren't listed at all. What is described has about 85% of the area, and takes in the 8 strongest.", "A separate calculation of its harmonic spectrum, by frozen waves, found no imaginary mode at its own wavevectors."]}, "run_times": {"this_property": ["r²SCAN DFPT Γ-point phonons, permittivity and Born charges with their ground state (20 atoms, 54 k-points): 2.6 min on 16 vCPUs (AMD EPYC).", "r²SCAN DFPT Raman tensors and χ⁽²⁾ with their ground state (20 atoms, 3×3×3 k-mesh, 4×4×4 k-mesh for the field's response in a reduced basis): 7.8 min on 16 vCPUs (AMD EPYC).", "Together these used 2.8 vCPU-hours."]}}